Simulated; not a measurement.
{"formula": "LaAuSn2", "space_group": "Immm", "property": "relaxed structure and formation energy", "method": {"name": "r²SCAN", "program": "our DFT code", "known_error": "On alloys and other crystals with few anions or none in our tests, it missed measured formation enthalpies by 0.05 eV per atom and volumes by 1.5% on average. Its competing phases and elements may have used any of our builds. Put on one zero, their energies agreed within 0.13 meV per atom in nine of ten, but about one magnetic run in fifty ended in another state."}, "notes": ["A learned potential took the relaxation's first steps, and DFT finished it. No distortion of lower symmetry was looked for, except any that an order of spins or orbitals brings, so the crystal may be unstable against one.", "The values with spin–orbit coupling rest on a further run, with no atom moved. All the others leave it out. In our tests on six compounds, our DFT code and VASP differed by 0.01 eV per atom on average in the coupling's effect on the formation energy.", "The hull is built from a list of measured and predicted phases of these elements, in the same method. Most of those were relaxed by a learned potential and then loosely by DFT, which in a few left the potential's cell as it was.", "In our tests the cohesive energies of 22 transition metals missed by 0.4 eV per atom on average, and a compound carries its elements' errors in proportion.", "The states at the Fermi level are averaged over about 0.1 eV.", "A label such as La1 counts that element's sites, in the structure's order.", "The formation energy is relative to double hcp La, fcc Au and grey Sn.", "r²SCAN puts grey tin, the reference for Sn, about 0.1 eV per atom too far below white tin, the metal (against the real difference in Mehl et al., arXiv:2010.07168). So a metal's formation energy can be about 0.1 eV too high for each Sn atom, as our fit to measured intermetallics also finds, with a wide scatter. That changes its energy above the hull only where elemental Sn is a competing phase."], "caution": "Some of these results are doubtful; see the notes after them.", "values": {"formation_energy_eV_per_atom": -0.671, "energy_above_hull_meV_per_atom": 45, "cohesive_energy_eV_per_atom": 4.14, "band_gap_eV": 0.0, "states_at_fermi_level_per_eV_per_atom": 0.37, "unenhanced_sommerfeld_coefficient_mJ_per_K2_per_mol_of_atoms": 0.88, "density_g_per_cm3": 9.03, "volume_Å3_per_atom": 26.36, "magnetic_order": "none", "formation_energy_with_spin_orbit_eV_per_atom": -0.684, "band_gap_with_spin_orbit_eV": 0.0, "states_at_fermi_level_with_spin_orbit_per_eV_per_atom": 0.38, "dimensions_of_bonding": 3, "is_polar": false, "nearest_neighbours_Å": {"Au–Sn": 2.71, "La–Sn": 3.31}, "neighbours": {"La1": "10 Sn (4 at 3.61, 4 at 3.67 and 2 at 3.79 Å) and 4 Au at 3.61 Å", "La2": "8 Sn (2 at 3.31, 2 at 3.33 and 4 at 3.39 Å) and 6 Au (4 at 3.48 and 2 at 3.75 Å)", "Au": "5 Sn at 2.71 to 3.07 Å and 5 La (2 at 3.48, 2 at 3.61 and 1 at 3.75 Å)", "Sn1": "2 Au at 2.76 Å, 5 Sn (1 at 2.81 and 4 at 3.58 Å) and 4 La at 3.67 Å [1 more La at 4.19 Å]", "Sn2": "2 Au at 2.71 Å, 1 Sn at 2.77 Å and 6 La (2 at 3.33 and 4 at 3.61 Å)", "Sn3": "3 Au (2 at 2.72 and 1 at 3.07 Å), 5 Sn (1 at 2.94, 2 at 3.58 and 2 at 3.60 Å) and 4 La (1 at 3.31, 2 at 3.39 and 1 at 3.79 Å)"}, "lowest_mixture_of_other_formulas": [{"formula": "LaAuSn", "space_group": "P6_3mc", "share_of_atoms": 0.75, "formation_energy_eV_per_atom": -0.956, "structure_is_from": "the Materials Project"}, {"formula": "Sn", "share_of_atoms": 0.25}], "energy_above_that_mixture_meV_per_atom": 45}, "structure": {"cell": {"a": 4.734, "b": 9.55, "c": 18.657}, "sites": [["La", "4g", 0, 0.246, 0], ["La", "4i", 0, 0, 0.2002], ["Au", "8l", 0, 0.254, 0.3537], ["Sn", "4i", 0, 0, 0.4246], ["Sn", "4j", 0.5, 0, 0.0744], ["Sn", "8l", 0, 0.3461, 0.1963]], "relaxed_in": "r²SCAN", "before_relaxation": {"source": "a calculated one from the Alexandria database", "space_group": "Immm", "cell": {"a": 4.742, "b": 9.642, "c": 18.711}, "sites": [["La", "4g", 0, 0.2442, 0], ["La", "4i", 0, 0, 0.1995], ["Au", "8l", 0, 0.2555, 0.354], ["Sn", "4i", 0, 0, 0.4241], ["Sn", "4j", 0.5, 0, 0.0742], ["Sn", "8l", 0, 0.3464, 0.1971]]}}, "notes_on_the_results": {"notes": ["Another structure of this formula, one from Alexandria in space group P2_1/m, lies 33 meV per atom below the crystal. That structure has a formation energy of −0.705 eV per atom and 26.7 Å³ per atom, and is listed with 8 atoms in its primitive cell. On its own mesh of k-points, that structure's gap is zero in r²SCAN.", "No lower state came from starting with parallel or opposed spins."]}, "run_times": {"relaxation_and_ground_state": ["The learned potential PET-MAD, first guess at the structure, which DFT may not use (16 atoms): 19 s on 4 vCPUs (AMD EPYC).", "Our DFT code, r²SCAN single point, 3 runs (16 atoms): from 27 s (96 k-points, light settings) to 39 s (24 k-points, spin-polarised) on 4 vCPUs (Intel Xeon), summing to 1.7 min.", "Our DFT code, r²SCAN single point, 9 runs: from 15 s (16 atoms, 80 k-points, spin-polarised, light settings) to 52 s (32 atoms, 40 k-points, spin-polarised, light settings) on 16 vCPUs (Intel Xeon), summing to 4.5 min.", "Our DFT code, r²SCAN relaxation (16 atoms, 120 k-points, 5 steps): 30 s on 16 vCPUs (Intel Xeon).", "Our DFT code, r²SCAN single point with band energies (16 atoms, 135 k-points, bands at 100 k-points): 41 s on 16 vCPUs (Intel Xeon).", "Our DFT code, r²SCAN single point with density of states (16 atoms, 48 k-points, 384-point k-mesh for the density of states): 22 s on 16 vCPUs (Intel Xeon).", "Our DFT code, r²SCAN+SOC single point with density of states (16 atoms, 48 k-points, 384-point k-mesh for the density of states): 97 s on 16 vCPUs (Intel Xeon).", "Together these used 2.2 vCPU-hours."]}}